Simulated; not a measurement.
{"formula": "Sr2GaSiP", "space_group": "P2_1/m", "property": "point defect", "of": {"defect": "La on Sr's site", "site": ["Sr", "2e", 0.231, 0.25, 0.964]}, "method": {"name": "HSE06 supercell at one k-point, with the atoms held where r²SCAN+rVV10 left them after a search in PBEsol, and corrected for its size", "program": "VASP 6.6.1, with our DFT code for the band gap and the permittivities, and pydefect 0.10.1 for the correction"}, "notes": ["Charges from +1 to −1 were calculated, in a supercell of 50 atoms whose images lie 10.9 Å apart. There, at one mean-value k-point, away from Γ, VASP relaxed eleven defect structures with PBEsol, and then, with r²SCAN+rVV10, the best at each charge that the defect held. A relaxation stops, often at its first step in the second functional, once it is predicted to gain under 4 meV more in the first or 8 meV in the second, and that gain is counted. One that runs out of steps may have up to 50 meV left. The size correction (after Kumagai and Oba) uses a static permittivity of 17 to 26 by axis. Of two sites it is on the one that is lowest at a charge of +1, by 0.21 eV in PBEsol. Its other charges were started only there, and on another site its levels may differ.", "Only the nearest neighbours are listed, so longer bonds may be left out."], "caution": "Some of these results are doubtful; see the notes after them.", "values": {"host_band_gap_eV": 0.44, "stable_charges": [1, 0], "further_charges_may_be_stable": true, "transition_levels": [{"charges": "+1/0", "above_valence_band_eV": null, "below_conduction_band_eV": null}]}, "structure": {"cell": {"a": 7.446, "b": 4.199, "c": 9.317, "beta": 107.5}, "sites": [["Sr", "2e", 0.1842, 0.25, 0.4029], ["Sr", "2e", 0.231, 0.25, 0.964], ["Ga", "2e", 0.5024, 0.25, 0.7344], ["Si", "2e", 0.68, 0.25, 0.3004], ["P", "2e", 0.823, 0.25, 0.8232]], "relaxed_in": "r²SCAN+rVV10", "starting_structure": "a calculated one from the Alexandria database"}, "ground_state": {"method": "r²SCAN+rVV10", "program": "our DFT code", "energy_above_hull_meV_per_atom": 102, "magnetic_order": "none"}, "notes_on_the_results": {"notes": ["VASP then ran HSE06 on two of the defect's structures and on the perfect cell, with the atoms held. Those are the states that were stable in r²SCAN or might become so, with any other spin that lay lowest in PBEsol but that neither of the two could hold, and the hybrid hasn't tested any other charge. The valence-band top is the perfect cell's highest level, moved by r²SCAN's step from its k-point to the true top, and the gap of 0.4 eV is HSE06's by our DFT code.", "A carrier is widely spread in the hybrid. In so small a cell its exchange with itself and the size correction then make its level too deep, so that isn't settled.", "As the Fermi level rises through the gap, the defect's charge goes from +1 to 0. (+1/0) isn't settled, and came out 0.42 eV above the valence-band top and 0.02 eV below the conduction-band bottom. No negative state was found to be stable in the gap.", "Counting from the valence-band top, the study from r²SCAN+rVV10's energies, in the same gap, has (+1/0) shallow, about 0.013 eV from the conduction-band bottom by a hydrogen-like model.", "At a charge of +1, it has 3 P at 2.81 to 2.89 Å, 1 Ga at 3.36 Å and 2 Si at 3.37 Å, where Sr had 3 P at 2.92 to 3.00 Å, 1 Ga at 3.35 Å and 2 Si at 3.45 Å. At a charge of 0, with one unpaired electron and 50% of the atoms' spin on seven Ga and one La, it has 3 P at 2.82 to 2.89 Å, 1 Ga at 3.36 Å and 2 Si at 3.39 Å, where Sr had 3 P at 2.92 to 3.00 Å, 1 Ga at 3.35 Å and 2 Si at 3.45 Å.", "At a charge of 0 a carrier has a wide orbital, which in so small a cell gains up to 0.09 eV too much by exchange with itself, so it may be bound that much less.", "Where La has a partly filled d or f shell, its levels are less sure, since its structures and spins come from semilocal functionals, and a hybrid too can misplace such a shell. At a charge of −1 the extra electrons spread widely from each of the search's usual starting structures that settled in PBEsol, whose conduction band lies too low. So four distorted starting structures were relaxed again at a k-point where that band lies 0.25 eV higher. None gave a settled structure with those electrons localised in the gap. A DX centre isn't ruled out.", "The remaining notes are on the crystal's structure and ground state.", "In r²SCAN+rVV10, a gap as narrow as this crystal's is often half the real one, or less."], "on_the_method": {"known_error": "Twenty donors' levels were 0.13 eV from measured ones on average, but the eight deeper than 0.1 eV were 0.3 off and the worst 1.2."}}, "run_times": {"this_property": ["Our DFT code, r²SCAN single point, 2 runs (10 atoms): 6 s (36 k-points) and 14 s (144 k-points) on 4 vCPUs (AMD EPYC).", "Our DFT code, r²SCAN single point with band energies (10 atoms, 90 k-points, bands at 157 k-points): 9 s on 16 vCPUs (AMD EPYC).", "Our DFT code, r²SCAN single point with band energies, 2 runs (10 atoms): 15 s (90 k-points, bands at 35 k-points) and 36 s (72 k-points, bands at 4 k-points) on 4 vCPUs.", "Our DFT code, HSE06 single point with band energies, 4 runs (10 atoms, 70 k-points): from 1.9 min (bands at 4 k-points) to 9.0 min (bands at 8 k-points) on 16 vCPUs, summing to 18 min.", "Our DFT code, r²SCAN DFPT Γ-point phonons, permittivity and Born charges with their ground state (10 atoms, 144 k-points, further k-points of its own for the field's response): 3.4 min on 16 vCPUs (AMD EPYC).", "pydefect, finite-size charge corrections, 11 runs: 2 to 3 s each on 4 vCPUs (AMD EPYC), summing to 24 s.", "Its runs, timed or not, include those on the perfect crystal, and the semilocal search for the defect's structures."]}}